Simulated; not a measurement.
{"formula": "Sc2(CO3)3", "space_group": "I2_13", "property": "band gap under pressure", "method": {"name": "r²SCAN, from cells of slightly less and more volume with the shape and atoms relaxed, at 0 K", "program": "dft", "known_error": "In our tests of r²SCAN on nine mostly stiff crystals without moments, the gap's dE/d ln V was on average 1.0 eV from the measured one and its dE/dP 7 meV per GPa, though a soft crystal's error per GPa can be many times that."}, "notes": ["The remaining notes are on the crystal's structure and ground state.", "The gap in r²SCAN is typically 20 to 30% too narrow, by our tests."], "caution": "Some of these results are doubtful; see the notes after them.", "values": {"gap_slope_with_pressure_meV_per_GPa": 88.2, "gap_slope_with_log_volume_eV": -7.34, "least_direct_gap_slope_with_log_volume_eV": -7.58, "hydrostatic_bulk_modulus_GPa": 83.2}, "structure": {"cell": {"a": 8.806}, "sites": [["Sc", "8a", 0.0421, 0.0421, 0.0421], ["C", "12b", 0.3556, 0, 0.25], ["O", "12b", 0.498, 0, 0.25], ["O", "24c", 0.0173, 0.1249, 0.2824]], "relaxed_in": "r²SCAN", "starting_structure": "a guess, made by putting other elements into another crystal's structure, and relaxing or resizing it with learned potentials"}, "ground_state": {"method": "r²SCAN", "program": "dft", "energy_above_hull_meV_per_atom": 0, "band_gap_eV": 5.17, "magnetic_order": "none"}, "notes_on_the_results": {"notes": ["With 2% less and more volume (steps of 0.02 in ln V), and the shape and atoms relaxed, the pressure changes by +1.74 and −1.59 GPa, which is a bulk modulus of 83.2 GPa.", "The r²SCAN gap changes by +143 meV when squeezed and by −151 meV when stretched, so dE/d ln V is −7.34 eV and dE/dP is 88.2 meV per GPa.", "The least direct gap changes by +149 meV when squeezed and by −154 meV when stretched, so its dE/d ln V is −7.58 eV and its dE/dP is 91.0 meV per GPa.", "A small strain leads to a lower energy, so the structure may be unstable, and these results are for it with its symmetry kept."]}, "run_times": {"this_property": ["r²SCAN relaxation in a fixed cell, 3 runs (28 atoms, 5×5×5 k-mesh): from 9 s (2 steps) to 28 s (7 steps) on 16 vCPUs (AMD EPYC), summing to 58 s.", "r²SCAN single point with band energies, 3 runs (28 atoms, 3×3×3 k-mesh, bands at 13 k-points): 16 to 19 s each on 4 vCPUs (AMD EPYC), summing to 54 s.", "Together these used 19 vCPU-minutes."]}}